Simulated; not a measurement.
{"material": "amorphous Si₆₇B₁₉Al₁₄ oxynitride with 60% N", "nominal_atomic_percent": {"Al": 5.81, "B": 7.88, "N": 35.12, "O": 23.41, "Si": 27.78}, "how_its_cells_were_made": "The learned potential PET-MAD-S 1.6 cooled 6 melts of about 101 atoms (starting temperature 4000 to 4300 K) at 110 to 120 K/ps, with its pressure corrected to DFT's, to 45% of their starting temperature, and then to 300 K in a few ps. VASP, in r²SCAN+rVV10 without spin, then relaxed each glass's atoms and volume at 0 K. Springs kept the hot anions from pairing. So fast a quench leaves more disorder than a real glass has, and the composition may really crystallise or unmix.", "caution": "Some of these results are doubtful; see the notes after them.", "cells": 6, "density": {"method": "The volume that VASP's r²SCAN+rVV10 gave after the learned potential's quench.", "known_error": "It was 4% from the measured density (root mean square) in 45 oxide glasses and dense films.", "g_per_cm3": 2.67}, "thermal_conductivity": {"method": "Calculated by the harmonic theory of Allen and Feldman, in r²SCAN+rVV10 without spin, by our plane-wave PAW DFT code. That relaxed each cell's atoms again at its volume, to 0.003 eV/Å, and found its force constants by perturbation theory, at 500 eV and Γ. They were interpolated to 4×4×4 wavevectors, with the long-ranged forces of the Born charges. A mode's diffusivity sums its couplings to the others by the heat flux, and we gave that sum's delta function a Gaussian's standard deviation of 1.7 to 1.9 meV, which is four spacings of the lower half of the modes. The modes have Bose–Einstein statistics, and the structure is frozen at every temperature. Anharmonicity, the long free paths of sound waves, any electrons' heat and a film's interfaces are left out.", "known_error": "It usually reads low, and it failed its check on films. For about 55 bulk oxide glasses at room temperature, it gave a median 0.8 of the measured value, and 0.65 to 1.1 for eight in ten. About a quarter of those were measured as diffusivities, which we multiplied by our own heat capacities. For 19 oxide and nitride films the median was 0.8 too, but that range was 0.5 to 1.6, and it predicted the changes between one laboratory's films no better than assuming none. In–Zn and In–Ga–Zn oxides read 0.45 to 0.75, and no oxide of Hf or Zr could be checked. Other temperatures are nearly unchecked, and the cold values can be much lower still, as Si₃N₄'s was at 100 K.", "numerical_tests": "In tests on three to fourteen oxide cells each, other k-points, a higher cutoff or HSE06 moved the value at 300 K by under 2%. Twice the atoms moved Al₂O₃'s by 2%, and SiO₂'s by −1 ± 8%. VASP's force constants, with our own sum, agreed within 3% in two cells.", "cautions": ["Some of these results are doubtful; see the notes after them."], "at_300_k_w_per_m_k": 1.1, "its_standard_error_over_the_cells": 0.04, "by_cell_at_300_k_w_per_m_k": {"1": 1.05, "2": 0.926, "3": 1.12, "4": 1.15, "5": 1.23, "6": 1.12}, "thermal_diffusivity_at_300_k_mm2_per_s": 0.562, "by_temperature_w_per_m_k": {"100 K": 0.43, "150 K": 0.671, "200 K": 0.855, "250 K": 0.994, "300 K": 1.1, "400 K": 1.24, "500 K": 1.33, "600 K": 1.39}, "notes_on_the_results": {"cautions": ["In cells 2, 4, 5 and 6, halving or doubling the Gaussian changes the value at 100 K by 11 to 13%."]}}, "minimum_thermal_conductivity": {"method": "Cahill and Pohl's formula, for comparison, with the speeds of sound from Voigt's averages of VASP's r²SCAN+rVV10 elastic constants. For those a learned potential proposed how the ions follow a strain.", "known_error": "For about 75 oxides and nitrides, the value at 300 K was a median 1.0 times the measured one, and 0.7 to 1.6 for eight in ten. Such cells' Young's moduli average about a fifth under the measured ones, so the speeds are probably a tenth low.", "longitudinal_and_transverse_speeds_km_per_s": [8.48, 4.88], "at_300_k_w_per_m_k": 1.4, "at_high_temperature_w_per_m_k": 2.0}, "thermodynamics": {"method": "Our harmonic sums over the same r²SCAN+rVV10 modes of our DFT code, at constant volume.", "known_error": "They weren't checked against measurements. They leave out anharmonicity, expansion, the glass transition and the configurational entropy.", "heat_capacity_j_per_g_k": {"100 K": 0.198, "150 K": 0.354, "200 K": 0.498, "250 K": 0.624, "300 K": 0.732, "400 K": 0.896, "500 K": 1.01, "600 K": 1.08}, "vibrational_entropy_at_300_k_j_per_k_and_mole_of_atoms": 10.9, "zero_point_energy_mev_per_atom": 112.0}, "vibrations": {"method": "Our sums over the same harmonic r²SCAN+rVV10 modes and Allen–Feldman diffusivities of our DFT code, with the cells pooled. A participation ratio is 1 where all atoms share a mode's energy equally.", "known_error": "They weren't checked against measurements. In four cells of various glasses, VASP's wavenumbers agreed within about 5 cm⁻¹ (root mean square). So small a cell describes the lowest band poorly, and overstates a localised mode's participation ratio.", "columns": ["per cent of the modes", "their mean diffusivity in mm²/s", "per cent of the conductivity at 300 K", "their mean participation ratio at Γ", "per cent of the infrared intensity at Γ, by the Born charges of every cell"], "by_wavenumber_per_cm": {"0 to 100": [1.8, 1.633, 9.2, 0.3, 0.1], "100 to 200": [8.6, 0.817, 21.6, 0.44, 0.5], "200 to 300": [11.6, 0.679, 22.4, 0.44, 1.3], "300 to 400": [12.5, 0.58, 18.6, 0.46, 3.3], "400 to 500": [11.1, 0.473, 11.7, 0.46, 5.7], "500 to 600": [8.3, 0.407, 6.3, 0.41, 5.3], "600 to 700": [8.6, 0.317, 4.1, 0.35, 7.4], "700 to 800": [8.3, 0.241, 2.4, 0.29, 11.1], "800 to 900": [7.4, 0.206, 1.4, 0.24, 15.4], "900 to 1000": [7.1, 0.2, 1.0, 0.19, 15.5], "1000 to 1100": [6.1, 0.219, 0.7, 0.18, 13.8], "1100 to 1200": [4.1, 0.197, 0.3, 0.11, 8.2], "1200 to 1300": [2.3, 0.139, 0.1, 0.07, 5.0], "1300 to 1400": [1.5, 0.099, 0.0, 0.05, 3.7], "1400 to 1500": [0.5, 0.093, 0.0, 0.03, 2.3], "1500 to 1600": [0.1, 0.006, 0.0, 0.03, 0.1], "1800 to 1900": [0.1, 0.08, 0.0, 0.02, 0.8], "1900 to 2000": [0.1, 0.016, 0.0, 0.02, 0.4]}}, "dielectric_response": {"method": "Perturbation theory in r²SCAN+rVV10 by our DFT code, on a shifted 2×2×2 mesh, with the ions' part from the harmonic modes at Γ. One soft mode can dominate that part in a cell, so these are medians over every cell.", "known_error": "These weren't themselves checked against measurements. In 356 oxide cells both constants were a median 2% above those of a method in VASP, whose static constant erred by about 25% against measured oxides. That one was 1.6 to 1.8 times too high for five of nine films with much La or Zr, and only 0.4 to 0.6 of the four highest measured constants, those of Nb₂O₅, SrTa₂O₆, LaLuO₃ and a bismuth borate.", "electronic_dielectric_constant": 3.25, "static_dielectric_constant": 6.58, "mean_born_charges_e": {"Al": 2.8, "B": 2.0, "N": -2.2, "O": -1.87, "Si": 3.2}}, "notes_on_the_results": {"caution": ["In these cells, as last relaxed in r²SCAN+rVV10 by our DFT code, boron has only two neighbours within 2 Å at 4 of 48 sites. The learned potential's fast quench often leaves such atoms, which a real glass needn't have. In r²SCAN+rVV10, cells with them typically have a harmonic mode at 1,800 to 2,100 cm⁻¹, which cells without them lack."]}, "run_times": ["r²SCAN+rVV10 relaxation, perturbation theory with a field and Allen–Feldman sums in our DFT code, 6 runs (99 to 104 atoms): 289 to 441 s each on 16 vCPUs (AMD EPYC, Intel Xeon)."]}